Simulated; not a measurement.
{"formula": "TlGdSe4", "space_group": "P4/nbm", "property": "magnetic ground state among collinear orders", "method": {"name": "r²SCAN+rVV10", "program": "dft", "known_error": "On compounds whose moments are Gd's in our tests, it told rightly whether a magnet has a net moment or is an antiferromagnet in 74 of 88, and gave a net moment to 14 of the 68 antiferromagnets. Its competing phases and elements may have used any of our builds. Put on one zero, their energies agreed within 0.13 meV per atom in nine of ten, but about one magnetic run in fifty ended in another state."}, "notes": ["The moments are spins alone, and a site's is that within a sphere whose radius is about 0.4 of its atom's shortest bond.", "The values with spin–orbit coupling rest on a further run, with no atom moved and the spins started along c. All the others leave it out.", "Without spin–orbit coupling, a narrow gap in r²SCAN+rVV10 of a compound of Sb, Te, Hg or Tl can be too wide as well as too narrow."], "caution": "Some of these results are doubtful; see the notes after them.", "values": {"magnetic_order": "antiferromagnetic", "kind_of_order_is_decided_in_this_method": true, "net_moment_μB_per_formula_unit": 0.0, "site_moments_μB": {"Gd": [7.02, -7.02]}, "with_spin_orbit": {"sizes_of_spin_moments_μB": {"Gd": 7.0}}, "without_it_on_the_same_k_points": {"sizes_of_spin_moments_μB": {"Gd": 7.02}}, "list_of_orders": [{"order": "the ground state's order (spins opposed in all of the Gd–Gd pairs at 4.42 Å, none at 6.26 Å and all at 8.21 Å)", "energy_meV_per_magnetic_atom": -4.1}, {"order": "spins opposed in all of the Gd–Gd pairs at 4.42 Å, none at 6.26 Å and none at 8.21 Å", "energy_meV_per_magnetic_atom": -3.8}, {"order": "spins opposed in half of the Gd–Gd pairs at 4.42 Å, all at 6.26 Å and all at 8.21 Å", "energy_meV_per_magnetic_atom": -2.9}, {"order": "spins opposed in half of the Gd–Gd pairs at 4.42 Å, all at 6.26 Å and none at 8.21 Å", "energy_meV_per_magnetic_atom": -2.8}, {"order": "parallel spins", "energy_meV_per_magnetic_atom": 0}]}, "structure": {"origin_choice": 2, "cell": {"a": 6.256, "c": 8.21}, "sites": [["Tl", "2a", 0.25, 0.25, 0], ["Gd", "2b", 0.25, 0.25, 0.5], ["Se", "8m", 0.1148, 0.8852, 0.2883]], "relaxed_in": "r²SCAN+rVV10", "starting_structure": "a calculated one, made by putting other elements into a structure from the Materials Project or the Crystallography Open Database and relaxing it with the learned potential PET-OMat"}, "ground_state": {"method": "r²SCAN+rVV10", "program": "dft", "energy_above_hull_meV_per_atom": 0}, "notes_on_the_results": {"notes": ["By their coarse meshes of k-points, the list's energies can be several meV off.", "Spins are opposed in all of the Gd–Gd pairs at 4.42 Å and in none at 6.26 Å.", "This is the lowest state found from eight collinear starts. The list's distances and energies, per Gd, are from rougher runs with fewer k-points, on the structure relaxed from parallel spins. With the full k-points, and relaxed only where that promised a gain, this state lies 4.0 meV per Gd below parallel spins. Relaxing this order promised next to no gain, so its structure is the one to which the parallel start relaxed. The list leaves out further states, from −2.8 up."]}}